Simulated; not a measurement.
{"material": "amorphous SiO₂/largely crystalline HfO₂ with an oxide layer of 50% Ge and 50% La", "family": "dipole layers between amorphous silica and largely crystalline hafnia", "design": {"dopant": "Ge", "codopant": "La", "share": 50}, "added_cations_1e14_per_cm2": {"Ge": 3.63, "La": 3.63}, "method": "Learned potentials made this structure. NEP89 quenched the two films, and PET-MAD relaxed them, and then, with every mass set to 25 u, melted the middle of the stack at 5000 K, held it at 3200 K for 4.5 ps, cooled it to 1400 K in 9 ps and then to 100 K, and relaxed it. r²SCAN at 500 eV (PAW, Γ point, dipole correction) then relaxed it for up to 12 steps, towards 0.12 eV/Å. Atoms tagged 0 stayed where the potentials put them, and those tagged 2 moved as one body. The undoped stacks' and crystalline oxides' values were calculated beforehand in the DFT code, with the same PAW files. A threshold shift is the vacuum step of a blank, which is the same stack with a layer of HfO₂, less this stack's.", "check_against_measurements": "This method missed its check: for six elements, differences between mean shifts were 0.32 V off, where 0.25 was allowed and predicting no change gives 0.44. That supports a large change's direction, and not its size. The other quantities are unchecked. No measured shift was compared for Ge.", "limits": "There is no silicon channel, gate metal or fixed charge, and the layer was put at the interface by hand. The potentials have no explicit long-range electrostatics. PET-MAD's energies favour large dipoles more than r²SCAN's do, so it probably exaggerates differences between layers. The slab's free faces can set its gap. The melt's height is fixed by an assumed volume for each oxide, which the added thickness mostly repeats.", "note": "This is one small glass. Its step scatters from glass to glass by 0.6 to 1.2 V, depending on the layer, so only the mean of many is a prediction. A state's shares are as the DFT code divides it among the atoms, and another division would give other shares.", "zero_of_the_shifts": "The blank only adds HfO₂ to HfO₂, which should shift nothing, yet its vacuum step lies 0.26 ± 0.05 V from that of the stack with no layer, for an unknown cause. So the zero of these shifts is unsure by about that much, and those from the blank were mostly more negative than the measured ones.", "threshold_shift_of_all_cells_V": {"mean": -0.325, "standard_error": 0.071, "cells": 128, "mean_from_the_stack_with_no_layer": -0.06}, "r2SCAN": {"vacuum_step_hafnia_less_silica_eV": -1.158, "slab_gap_eV": 3.788, "highest_filled_state_shares": {"Si": 0.02, "O": 0.93, "Hf": 0.0, "La": 0.05, "Ge": 0.0}, "lowest_empty_state_shares": {"Si": 0.01, "O": 0.54, "Hf": 0.34, "La": 0.07, "Ge": 0.04}, "threshold_shift_V": -0.863, "largest_force_left_eV_per_angstrom": 0.105, "dopants": {"Ge": {"effective_coordination_number": 3.94, "oxygen_bond_angstrom": 1.746, "share_of_its_oxygens_on_Si": 0.25, "share_of_its_oxygens_on_Hf": 0.81}, "La": {"effective_coordination_number": 5.52, "oxygen_bond_angstrom": 2.429, "share_of_its_oxygens_on_Si": 0.35, "share_of_its_oxygens_on_Hf": 0.75}}, "Si_O_Si_bridges": 40, "oxygens_on_one_Si": 16, "O_O_bonds": 0}, "structure_from_the_learned_potentials": {"cell_angstrom": [10.5, 10.5, 29.0], "elements": "Si O O Si O O Si O O O O O O O O O O O Si Si O Si O O O O Si Si O O Si O O Si Si O Si O Si Si O O O O Si Si O O O O O O O Si Si O O O Si Si Si O O Si O O O Si O O O Si O Hf Hf O Hf O O O Hf O O Hf O O O O O O Hf Hf Hf O O O O Hf O Hf Hf O O Hf Hf O O Hf O Hf Hf O Hf O Hf O Hf O O O O O Hf O O Hf O O O Hf O O O O O O O O O O O Hf O Hf O La O O O O O Ge La O O La Ge O O O O O Ge O La Ge", "tags": "1101100101110010011011110110010001000101000001111001001000110110100010101112221221122122211212112222111212211222211211112211221211212112212211121111111111111111111111", "positions_angstrom": [[4.619, 9.831, 11.319], [3.838, 6.538, 9.709], [6.627, 9.704, 5.261], [9.427, 8.207, 16.76], [7.878, 4.59, 12.812], [6.718, 4.893, 7.454], [4.509, 2.993, 8.168], [5.871, 2.926, 9.005], [7.6, 8.615, 7.552], [7.844, 0.443, 16.406], [5.65, 5.797, 11.538], [7.329, 9.571, 10.064], [5.556, 5.339, 5.117], [1.045, 4.351, 5.778], [4.265, 9.917, 9.755], [8.348, 3.036, 8.118], [1.243, 9.675, 5.392], [7.418, 4.483, 10.193], [1.094, 7.362, 11.761], [0.204, 8.68, 6.168], [8.733, 6.397, 14.452], [7.497, 10.1, 11.599], [3.392, 10.179, 12.269], [10.234, 10.171, 10.045], [4.457, 6.346, 7.237], [5.949, 0.039, 11.912], [5.218, 6.98, 10.507], [7.862, 9.688, 6.337], [9.864, 2.401, 6.081], [10.169, 6.684, 12.121], [4.021, 10.445, 8.277], [7.293, 3.114, 5.669], [2.915, 6.08, 5.144], [0.954, 3.131, 9.76], [3.371, 5.82, 8.3], [4.822, 3.277, 6.588], [7.117, 3.914, 8.698], [1.01, 8.561, 12.926], [1.555, 5.878, 6.034], [6.744, 4.548, 11.681], [3.652, 4.265, 8.717], [3.831, 10.454, 5.157], [1.917, 5.953, 7.615], [3.85, 1.557, 8.367], [6.113, 4.17, 6.116], [9.977, 0.951, 11.04], [6.426, 7.248, 9.482], [2.444, 6.578, 12.206], [4.87, 8.203, 11.526], [1.891, 1.73, 6.01], [5.171, 9.845, 7.296], [2.223, 2.419, 10.473], [8.015, 0.734, 6.826], [0.844, 2.901, 6.514], [8.483, 4.809, 14.34], [9.223, 9.119, 5.659], [2.683, 10.059, 7.442], [0.941, 3.118, 8.128], [10.48, 8.718, 9.364], [7.623, 8.298, 9.127], [2.395, 0.167, 5.955], [1.096, 4.658, 10.281], [8.428, 0.907, 11.555], [8.362, 2.306, 6.647], [7.254, 4.254, 15.296], [4.749, 7.971, 5.238], [0.517, 7.113, 5.776], [4.431, 6.442, 5.623], [9.124, 7.803, 9.467], [0.293, 8.938, 7.775], [0.426, 0.87, 12.342], [5.069, 9.499, 5.696], [2.582, 10.055, 14.748], [5.916, 0.898, 16.176], [5.701, 5.956, 19.368], [3.648, 9.134, 22.063], [4.765, 7.385, 22.352], [6.13, 0.382, 23.824], [9.76, 1.727, 17.962], [3.646, 5.639, 22.064], [4.763, 0.384, 22.35], [1.608, 2.457, 17.782], [9.958, 3.844, 20.211], [7.428, 9.128, 23.453], [3.648, 2.136, 22.062], [1.755, 8.459, 18.25], [8.898, 5.631, 22.064], [6.174, 2.128, 21.866], [8.572, 0.378, 23.875], [10.269, 8.556, 15.438], [9.568, 7.95, 13.541], [2.18, 9.132, 23.457], [4.122, 5.51, 16.214], [3.324, 3.886, 23.876], [1.935, 4.811, 16.254], [3.454, 5.871, 18.301], [8.572, 3.877, 23.874], [4.762, 3.887, 22.35], [8.577, 7.38, 23.881], [7.425, 2.128, 23.45], [2.082, 0.903, 13.35], [5.698, 1.75, 14.462], [1.367, 1.849, 15.098], [2.177, 2.134, 23.452], [2.608, 5.198, 20.105], [0.881, 3.885, 23.826], [8.899, 9.128, 22.063], [1.594, 6.67, 17.377], [7.41, 10.331, 19.047], [10.016, 7.38, 22.355], [10.012, 3.88, 22.351], [0.928, 9.123, 21.873], [7.428, 5.629, 23.453], [1.885, 0.422, 19.379], [5.982, 9.213, 19.777], [3.329, 7.387, 23.883], [0.617, 9.239, 19.756], [9.756, 9.432, 17.894], [4.403, 4.359, 14.65], [5.498, 9.487, 15.608], [6.176, 9.126, 21.869], [6.136, 7.38, 23.826], [0.596, 2.099, 19.585], [4.811, 7.475, 20.308], [6.131, 3.883, 23.824], [2.177, 5.635, 23.456], [8.693, 4.428, 17.772], [0.924, 2.128, 21.868], [5.812, 5.113, 17.474], [0.662, 3.304, 16.16], [6.175, 5.63, 21.868], [10.139, 7.467, 20.219], [0.925, 5.628, 21.87], [4.802, 0.172, 20.179], [5.644, 3.397, 12.119], [3.323, 0.386, 23.874], [8.897, 2.127, 22.06], [5.422, 6.841, 15.402], [0.886, 7.379, 23.831], [0.882, 0.384, 23.825], [10.02, 0.373, 20.242], [9.442, 5.612, 19.305], [2.262, 3.356, 20.075], [10.013, 0.379, 22.351], [9.78, 3.973, 14.835], [2.997, 4.355, 11.375], [7.581, 6.305, 19.531], [6.346, 2.537, 17.465], [10.014, 6.844, 17.437], [2.902, 7.128, 15.888], [1.027, 5.542, 18.955], [7.186, 4.015, 17.025], [3.434, 8.165, 13.852], [4.666, 4.33, 20.137], [10.113, 2.334, 10.241], [4.094, 2.104, 19.151], [6.135, 8.085, 16.393], [8.135, 9.018, 12.628], [3.281, 2.506, 13.078], [4.197, 0.862, 17.234], [5.694, 7.979, 18.102], [1.133, 7.951, 10.222], [4.858, 2.995, 13.664], [7.864, 8.082, 16.496], [2.01, 0.129, 16.875], [8.641, 0.404, 17.942]]}, "structure_after_r2SCAN": {"cell_angstrom": [10.5, 10.5, 29.0], "elements": "Si O O Si O O Si O O O O O O O O O O O Si Si O Si O O O O Si Si O O Si O O Si Si O Si O Si Si O O O O Si Si O O O O O O O Si Si O O O Si Si Si O O Si O O O Si O O O Si O Hf Hf O Hf O O O Hf O O Hf O O O O O O Hf Hf Hf O O O O Hf O Hf Hf O O Hf Hf O O Hf O Hf Hf O Hf O Hf O Hf O O O O O Hf O O Hf O O O Hf O O O O O O O O O O O Hf O Hf O La O O O O O Ge La O O La Ge O O O O O Ge O La Ge", "tags": "1101100101110010011011110110010001000101000001111001001000110110100010101112221221122122211212112222111212211222211211112211221211212112212211121111111111111111111111", "positions_angstrom": [[4.494, 9.848, 11.296], [3.764, 6.596, 9.691], [6.627, 9.704, 5.261], [8.989, 8.27, 16.664], [7.732, 4.733, 12.739], [6.718, 4.893, 7.454], [4.509, 2.993, 8.168], [5.876, 2.915, 8.995], [7.6, 8.615, 7.552], [7.165, 0.169, 16.584], [5.51, 5.813, 11.476], [7.172, 9.684, 9.957], [5.556, 5.339, 5.117], [1.045, 4.351, 5.778], [4.175, 9.85, 9.728], [8.348, 3.036, 8.118], [1.243, 9.675, 5.392], [7.361, 4.538, 10.168], [0.926, 7.426, 11.784], [0.204, 8.68, 6.168], [8.408, 6.596, 14.382], [7.327, 10.25, 11.476], [3.228, 10.189, 12.186], [10.103, 10.304, 9.91], [4.457, 6.346, 7.237], [5.783, 0.156, 11.824], [5.133, 7.042, 10.492], [7.862, 9.688, 6.337], [9.864, 2.401, 6.081], [9.979, 6.767, 12.087], [4.021, 10.445, 8.277], [7.293, 3.114, 5.669], [2.915, 6.08, 5.144], [0.893, 3.188, 9.753], [3.371, 5.82, 8.3], [4.822, 3.277, 6.588], [7.117, 3.914, 8.698], [0.822, 8.605, 12.961], [1.555, 5.878, 6.034], [6.622, 4.597, 11.617], [3.652, 4.265, 8.717], [3.831, 10.454, 5.157], [1.917, 5.953, 7.615], [3.85, 1.557, 8.367], [6.113, 4.17, 6.116], [9.814, 1.05, 10.936], [6.36, 7.304, 9.491], [2.271, 6.626, 12.222], [4.804, 8.238, 11.548], [1.891, 1.73, 6.01], [5.171, 9.845, 7.296], [2.101, 2.452, 10.546], [8.015, 0.734, 6.826], [0.844, 2.901, 6.514], [8.177, 5.006, 14.286], [9.223, 9.119, 5.659], [2.683, 10.059, 7.442], [0.941, 3.118, 8.128], [10.402, 8.806, 9.356], [7.547, 8.362, 9.129], [2.395, 0.167, 5.955], [1.072, 4.729, 10.214], [8.247, 1.058, 11.395], [8.362, 2.306, 6.647], [6.93, 4.392, 15.171], [4.749, 7.971, 5.238], [0.517, 7.113, 5.776], [4.431, 6.442, 5.623], [9.044, 7.903, 9.519], [0.293, 8.938, 7.775], [0.202, 0.868, 12.26], [5.069, 9.499, 5.696], [2.333, 10.207, 14.641], [5.392, 0.905, 16.111], [5.166, 5.859, 19.337], [3.033, 9.098, 21.98], [4.15, 7.349, 22.269], [5.515, 0.346, 23.741], [8.779, 1.797, 18.203], [3.032, 5.603, 21.98], [4.148, 0.348, 22.266], [0.651, 2.409, 17.507], [9.382, 3.887, 20.124], [6.814, 9.092, 23.369], [3.033, 2.1, 21.978], [1.326, 8.515, 18.195], [8.283, 5.595, 21.98], [5.56, 2.092, 21.782], [7.958, 0.342, 23.791], [9.788, 8.829, 15.377], [9.328, 8.086, 13.451], [1.565, 9.096, 23.373], [3.775, 5.544, 16.12], [2.709, 3.85, 23.792], [1.76, 4.839, 16.157], [3.018, 5.874, 18.267], [7.958, 3.841, 23.79], [4.148, 3.851, 22.266], [7.963, 7.344, 23.797], [6.81, 2.091, 23.367], [1.922, 0.986, 13.16], [5.569, 1.771, 14.392], [1.128, 1.99, 14.81], [1.562, 2.098, 23.368], [2.054, 5.138, 19.998], [0.266, 3.849, 23.742], [8.285, 9.092, 21.98], [1.253, 6.75, 17.326], [6.874, 10.156, 19.248], [9.402, 7.344, 22.272], [9.398, 3.843, 22.267], [0.314, 9.087, 21.789], [6.813, 5.593, 23.369], [1.271, 0.51, 19.187], [5.313, 9.125, 19.709], [2.714, 7.351, 23.799], [0.099, 9.234, 19.665], [9.263, 9.449, 17.869], [4.175, 4.374, 14.582], [5.047, 9.479, 15.445], [5.561, 9.09, 21.785], [5.521, 7.344, 23.743], [-0.126, 2.098, 19.455], [4.225, 7.383, 20.221], [5.516, 3.847, 23.741], [1.562, 5.599, 23.372], [8.244, 4.53, 17.623], [0.31, 2.092, 21.784], [5.372, 5.086, 17.409], [0.436, 3.444, 15.845], [5.561, 5.594, 21.784], [9.586, 7.478, 20.112], [0.311, 5.592, 21.787], [4.157, 0.112, 20.108], [5.557, 3.435, 12.075], [2.709, 0.35, 23.791], [8.282, 2.091, 21.977], [5.06, 6.87, 15.29], [0.271, 7.343, 23.748], [0.267, 0.348, 23.742], [9.468, 0.31, 20.188], [8.933, 5.634, 19.171], [1.627, 3.313, 19.824], [9.399, 0.343, 22.267], [9.491, 4.192, 14.73], [2.91, 4.451, 11.401], [7.042, 6.258, 19.455], [5.931, 2.557, 17.248], [9.688, 6.917, 17.232], [2.53, 7.207, 15.834], [0.536, 5.592, 18.846], [6.769, 4.043, 16.882], [3.248, 8.268, 13.868], [4.082, 4.238, 20.074], [10.012, 2.466, 10.212], [3.471, 2.022, 19.116], [5.73, 8.13, 16.308], [7.962, 9.166, 12.494], [3.209, 2.527, 12.978], [3.634, 0.935, 17.101], [5.136, 8.008, 17.968], [1.03, 8.079, 10.273], [4.754, 3.04, 13.612], [7.433, 7.955, 16.529], [1.408, 0.169, 16.661], [7.996, 0.292, 18.096]]}, "run_times": ["melt and quench of 2 cells with the learned potential PET-MAD, 64 runs (166 atoms): 2,904 to 7,029 s each on 4 vCPUs (AMD EPYC, Intel Xeon).", "r²SCAN relaxation, 128 runs (166 atoms): 100 to 1,535 s each on 16 vCPUs (AMD EPYC, Intel Xeon).", "HSE06 single point, 4 runs (166 atoms): 404 to 807 s each on 16 vCPUs (AMD EPYC, Intel Xeon)."]}